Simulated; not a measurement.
{"formula": "HfMoSn4", "space_group": "I4/mcm", "property": "electric field gradients and quadrupole couplings", "method": {"name": "r²SCAN", "program": "dft", "known_error": "In our tests on 74 crystals, 83 quadrupole couplings of various elements lay typically 10% from the measured ones, and within 25% four times in five, though small ones can be far off."}, "notes": ["The gradients are for atoms at rest. Vzz is the tensor's principal value of largest size. A coupling is the size of eQVzz/h, for the isotope's tabulated quadrupole moment Q (Stone, IAEA, INDC(NDS)-0833, 2021).", "Spin–orbit coupling is left out, which can move the gradients at and beside Hf and Sn. In our tests it moved some heavy elements' by next to nothing, and Bi's in Bi₂Se₃ by over half.", "The remaining notes are on the crystal's structure and ground state.", "r²SCAN puts grey tin, the reference for Sn, about 0.1 eV per atom too far below white tin, the metal (against the real difference in Mehl et al., arXiv:2010.07168). So a metal's formation energy can be about 0.1 eV too high for each Sn atom, as our fit to measured intermetallics also finds, with a wide scatter. That changes its energy above the hull only where elemental Sn is a competing phase."], "caution": "Some of these results are doubtful; see the notes after them.", "values": {"sites": {"Hf": {"Vzz_1e21_V_per_m2": -37.2, "asymmetry": 0.0, "Vzz_axis": "along c (towards a neighbouring Mo)", "isotope": "177Hf", "quadrupole_coupling_size_MHz": 3031, "highest_NQR_line_MHz": 649}, "Mo": {"Vzz_1e21_V_per_m2": -2.77, "asymmetry": 0.0, "isotope": "95Mo", "quadrupole_coupling_size_MHz": 1.47, "highest_NQR_line_MHz": 0.442}, "Sn": {"Vzz_1e21_V_per_m2": -18.0, "asymmetry": 0.35}}}, "structure": {"cell": {"a": 6.901, "c": 11.418}, "sites": [["Hf", "4c", 0, 0, 0], ["Mo", "4a", 0, 0, 0.25], ["Sn", "16l", 0.1525, 0.6525, 0.1381]], "relaxed_in": "r²SCAN", "starting_structure": "a calculated one from the Alexandria database"}, "ground_state": {"method": "r²SCAN", "program": "dft", "energy_above_hull_meV_per_atom": 27, "magnetic_order": "none"}, "notes_on_the_results": {"notes": ["At Mo and Sn, a coarser mesh of k-points may change the gradient by up to a quarter, or by 0.04 × 10²¹ V/m² where it is small."]}, "run_times": {"this_property": ["r²SCAN single point with electric field gradients (12 atoms, 9×9×9 k-mesh): 13 s on 16 vCPUs (Intel Xeon).", "r²SCAN single point with electric field gradients (12 atoms, 7×7×7 k-mesh): 33 s on 4 vCPUs (Intel Xeon).", "Together these used 5.7 vCPU-minutes."]}}